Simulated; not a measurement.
{"step": "CCCHO* → CHCC* + O*", "face": "Mo(111)", "about": "Part of a network of reactions for the thermal atomic layer deposition of Mo on itself. The slab was cut from the crystal at rev-vdW-DF2's lattice (a = 3.149 Å), and is 9.7 Å thick, with its lowest 50% of atoms held. In rev-vdW-DF2 its surface energy is 8% above that of the lowest face that was tried, (110). In rev-vdW-DF2's tests of this slab with Cl, CO and an adatom, a finer k-mesh than the energies' moved an energy of adsorption by up to 0.03 eV (1.5%), a wider cell (where the site was the same) by 0.010 eV (0.6%), and more held layers by 0.06 eV (3.7%), where the percentages are of those energies' mean size.", "method": "Plane-wave PAW DFT in our DFT code. rev-vdW-DF2 made the structures and vibrations, from starts that learned potentials proposed, and r²SCAN+rVV10, optB88-vdW and RPBE are single points on those structures. optB88-vdW is close kin to rev-vdW-DF2, so their agreement shows little, and RPBE has no dispersion, so it binds large fragments too weakly. A star marks what is adsorbed. Each fragment is alone in its cell on a clean face, where a film that grows is crowded and rough. Energies are electronic, with no zero-point energy unless they say so. The slab is Mo84, with its lowest 42 atoms held, in a cell of 1.20 nm² by 25 Å, with a dipole correction. Its k-mesh is 2×2 shifted for structures and 3×3 shifted for energies, which are extrapolated from a Gaussian smearing of 0.2 eV. Each energy had a search for lower electronic states. rev-vdW-DF2's also tested for a magnet, and the other methods have spin only where it found one. Wavenumbers are with the slab held still, so by the reduced mass the stretch of a bond to one of its atoms is too low, by up to about half where that atom is much the lighter. Reactants and products are each at their lowest found, and apart, from runs that aren't among those timed here. Atoms count as bonded within 1.22 times the sum of their covalent radii plus 0.1 Å, and hollows of different stacking aren't told apart.", "search": "The learned potential PET-MAD began 18 scans and 40 guesses with the bonds half made, and refined the lowest, which it also tried at 24 other places. Another learned potential climbed from 32 copies of the lowest tops. DFT tried 1 of the lowest paths, and a lower one may exist. Moves between sites and conformers are taken to be faster than the step. One calculator jumped between all these structures, which is the likely cause of any warning on its trajectory's energy.", "known_errors": ["Against 15 barriers of small molecules on Ru, Rh, Ir and NiAl, derived from measurements (three are those of functionals that match molecular beams, one of them RPBE), the mean absolute error was 0.41 eV (46% of the mean size) in rev-vdW-DF2, 0.50 (55%) in r²SCAN+rVV10, 0.35 (39%) in optB88-vdW and 0.16 (18%) in RPBE. On average rev-vdW-DF2 put the 7 from the gas 0.56 eV (77%) too low, the 5 splittings on the surface 0.29 eV (31%) too low and the 3 recombinations 0.28 eV (22%) too high. In rev-vdW-DF2, 29 differences between them of over 0.2 eV (0.87 on average) were 58% off, and 86% had the right sign. So rev-vdW-DF2 missed our pass mark (0.2 eV and 25%, with differences under 50% off and 85% right in sign). RPBE met it. Trends between faces are barely tested. No measured case had a halogen, a precursor or a large ligand, or was on Mo or a silicide.", "A random 162 steps were searched again on PET-MAD alone, about three times as hard and from another seed. In rev-vdW-DF2 its top was over 0.1 eV lower (about 14% of a typical barrier) in 24, and that much higher in 11. Only 10 of the lower ones were converged saddles that lead to the products, and those were at most 0.5 eV lower.", "As a test of the program alone, VASP made r²SCAN+rVV10 single points on the same structures for 1099 steps of smaller fragments without spin. Its barriers differed from our DFT code's by a mean 0.004 eV (0.6% of their mean size), and by at most 0.03."], "outcome": "The top is a saddle that was converged on DFT's forces, with a negative curvature along its mode. DFT relaxations from its two sides gave the structures before and after it. Those could stop at 0.05 eV/Å, so either may be a shelf and no true minimum.", "top_above_the_reactants_eV": {"rev-vdW-DF2": 0.48, "r²SCAN+rVV10": 0.55, "optB88-vdW": 0.43, "RPBE": 0.47, "range": "0.12 eV, 25% of their mean size (0.12 eV without RPBE)"}, "reaction_energy_eV": {"rev-vdW-DF2": -0.88, "r²SCAN+rVV10": -0.93, "optB88-vdW": -0.91, "RPBE": -0.79, "range": "0.14 eV, 16% of their mean size (0.05 eV without RPBE)", "signs": "agree"}, "rates": {"about": "By transition-state theory, at kT/h over the highest in free energy of the top and the two sides, with no tunnelling, diffusion or count of equivalent paths. Where two fragments meet, a constant is per site, and is to be multiplied by both coverages. The adsorbate's atoms vibrate harmonically on a rigid slab, with imaginary modes and those under 50 cm⁻¹ raised to that, which understates the entropy of what is loosely bound.", "°C": [200, 300, 400], "forward": {"rev-vdW-DF2_zero_point_change_to_the_top_eV": -0.06, "rev-vdW-DF2_prefactor_over_the_top_at_300_°C_per_s": "1.1e+13", "log10_rate_constant_per_s": {"rev-vdW-DF2": [8.5, 9.4, 10.0], "r²SCAN+rVV10": [7.7, 8.7, 9.4], "optB88-vdW": [9.0, 9.7, 10.3], "RPBE": [8.6, 9.4, 10.0], "range": [1.3, 1.0, 0.9], "range_without_RPBE": [1.3, 1.0, 0.9]}}, "backward": {"rev-vdW-DF2_zero_point_change_to_the_top_eV": 0.01, "rev-vdW-DF2_prefactor_over_the_top_at_300_°C_per_s": "3.1e+12", "log10_rate_constant_per_s": {"rev-vdW-DF2": [-2.0, 0.5, 2.3], "r²SCAN+rVV10": [-3.3, -0.6, 1.3], "optB88-vdW": [-1.9, 0.6, 2.4], "RPBE": [-1.0, 1.4, 3.0], "range": [2.3, 2.0, 1.7], "range_without_RPBE": [1.4, 1.2, 1.1]}}}, "in_rev-vdW-DF2": {"apart": {"CCCHO*": "C to 4 Mo (×2); C to 1 Mo; O to 2 Mo", "CHCC*": "C to 4 Mo (×2); C to 2 Mo", "O*": "O to 4 Mo"}, "along_the_path": {"before": {"eV_against_the_top_on_the_structures_mesh": -0.46, "parting_C3–O5_Å": 1.44, "bonded": "C to 4 Mo (×2); C to 1 Mo; O to 2 Mo"}, "top": {"eV_against_the_top_on_the_structures_mesh": 0.0, "parting_C3–O5_Å": 1.96, "bonded": "C to 4 Mo (×2); C to 1 Mo; O to 2 Mo"}, "after": {"eV_against_the_top_on_the_structures_mesh": -1.1, "parting_C3–O5_Å": 3.63, "bonded": "C to 4 Mo (×2); C to 2 Mo; O to 2 Mo"}}, "at_the_top": {"bonds_to_the_slab_Å": {"C1–Mo(s)": [2.07, 2.17, 2.19, 2.2], "C2–Mo(s)": [2.35, 2.36, 2.46, 2.46], "C3–Mo(s)": [2.08], "O5–Mo(s)": [2.01, 2.02]}, "own_bonds_Å": {"C1–C2": 1.44, "C2–C3": 1.43, "C3–H4": 1.09}, "bader_charge_e": -2.48, "bader_charges_e": {"C1": -0.91, "C2": -0.5, "C3": -0.21, "H4": 0.09, "O5": -0.95}, "work_function_eV": {"clean": 4.27, "with_it": 4.31}, "d_band_centre_of_the_bonded_atoms_when_clean_eV": -0.17, "largest_move_of_a_slab_atom_Å": 0.19, "wavenumbers_cm-1": "422i 185 294 326 364 441 462 478 512 584 807 910 961 1204 3064", "structure_Å": "C1 0.00 0.00 0.41; C2 1.20 -0.71 0.76; C3 2.21 -0.11 1.57; H4 2.19 -0.01 2.65; O5 1.86 1.78 1.21; Mo(s) 1.07 -0.12 -1.50; Mo(s) -1.69 0.39 -0.72; Mo(s) 0.21 2.17 0.13; Mo(s) -0.60 -2.06 0.05; Mo(s) 1.89 -2.61 -0.64; Mo(s) 3.56 -0.64 0.06; Mo(s) 2.76 1.90 -0.59"}}, "run_times": ["a search for a fragment's poses with the learned potential PET-MAD (89 atoms): 378 s on 16 vCPUs (AMD EPYC).", "a search for a step's saddles with the learned potential PET-MAD (89 atoms): 547 s on 16 vCPUs (Intel Xeon).", "rev-vdW-DF2 search for a saddle and its ends in our DFT code, with the learned potential PET-MAD choosing the steps (89 atoms): 1,112 s on 16 vCPUs (Intel Xeon).", "rev-vdW-DF2 relaxation of a slab in our DFT code (84 atoms): 71 s on 16 vCPUs (Intel Xeon).", "rev-vdW-DF2 single point on a slab in our DFT code, with a search for lower electronic states, 3 runs (84 to 89 atoms): 55 to 929 s each on 16 vCPUs (AMD EPYC, Intel Xeon).", "r²SCAN+rVV10 single point on a slab in our DFT code, with a search for lower electronic states, 2 runs (84 to 89 atoms): 183 to 723 s each on 16 vCPUs (AMD EPYC, Intel Xeon).", "optB88-vdW single point on a slab in our DFT code, with a search for lower electronic states, 2 runs (84 to 89 atoms): 81 to 107 s each on 16 vCPUs (AMD EPYC, Intel Xeon).", "RPBE single point on a slab in our DFT code, with a search for lower electronic states, 2 runs (84 to 89 atoms): 139 to 168 s each on 16 vCPUs (Intel Xeon).", "searches for saddles and their ends with a learned potential, and not DFT (89 atoms): 15 s on one shared H100.", "rev-vdW-DF2 force constants of an adsorbate by finite differences in our DFT code (89 atoms): 2,595 s on 16 vCPUs (Intel Xeon)."]}